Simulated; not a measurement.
{"formula": "Bi6MgO4(PO4)4", "space_group": "P-1", "property": "spin–orbit splittings at the band edges", "method": {"name": "r²SCAN with spin–orbit coupling", "program": "dft", "known_error": "In our tests on 11 semiconductors with no atom heavier than tellurium, r²SCAN's split-off energies were typically 5% under the measured ones (in Carrier and Wei, arXiv:cond-mat/0403409), while its gaps are usually too narrow, and its spin splittings have had only one test against measurement (Sakano et al., arXiv:1205.3005)."}, "notes": ["The bands, and so the gap, were made self-consistent with spin–orbit coupling, with no atom moved.", "The crystal has an inversion, which with time reversal keeps every level twofold, so no band's spins are split.", "Coordinates of k are in the reciprocal axes of the conventional cell.", "The remaining notes are on the crystal's structure and ground state.", "With spin–orbit coupling a gap in r²SCAN is usually too narrow, so it needn't be nearer the real one than the gap without."], "structure": {"cell": {"a": 6.863, "b": 7.425, "c": 9.189, "alpha": 106.62, "beta": 95.67, "gamma": 110.24}, "sites": [["Bi", "2i", 0.1823, 0.7138, 0.6843], ["Bi", "2i", 0.342, 0.1398, 0.5048], ["Bi", "2i", 0.4301, 0.7791, 0.0835], ["Mg", "1a", 0, 0, 0], ["P", "2i", 0.0628, 0.2697, 0.7697], ["P", "2i", 0.3494, 0.3938, 0.2395], ["O", "2i", 0.0647, 0.8085, 0.4002], ["O", "2i", 0.0667, 0.8209, 0.1235], ["O", "2i", 0.1302, 0.2263, 0.2248], ["O", "2i", 0.1439, 0.5061, 0.8328], ["O", "2i", 0.2509, 0.2001, 0.7575], ["O", "2i", 0.3105, 0.9281, 0.9096], ["O", "2i", 0.3476, 0.6055, 0.3178], ["O", "2i", 0.3863, 0.3666, 0.0747], ["O", "2i", 0.4492, 0.9734, 0.6342], ["O", "2i", 0.4727, 0.6289, 0.6585]], "relaxed_in": "r²SCAN", "starting_structure": "a calculated one from the Open Quantum Materials Database"}, "values": {"r²SCAN_gap_without_the_coupling_eV": 3.95, "r²SCAN_gap_with_the_coupling_eV": 3.46, "valence_top_at": "near k = (−0.17, 0.08, 0.17)", "conduction_bottom_at": "zone-boundary point k = (0.5, −0.5, 0)", "valence_spin_splitting_meV": 0, "valence_spin_splitting_coefficient_α_eV_Å": 0, "conduction_spin_splitting_meV": 0, "conduction_spin_splitting_coefficient_α_eV_Å": 0}, "ground_state": {"method": "r²SCAN", "program": "dft", "energy_above_hull_meV_per_atom": 4, "magnetic_order": "none"}, "notes_on_the_results": {"notes": ["Without the coupling, neither edge is a threefold level that lies clear of the other bands, so no split-off energy is given.", "The remaining notes are on the crystal's structure and ground state.", "Without spin–orbit coupling, a wide gap in r²SCAN of an oxide of Bi is typically within about 10% of the measured edge of absorption."]}, "run_times": {"this_property": ["r²SCAN+SOC single point with band energies (31 atoms, 36 k-points, with a search for the band edges over many further k-points): 43 s on 16 vCPUs (Intel Xeon)."]}}